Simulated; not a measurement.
{"formula": "FeRh6Cu", "space_group": "P4/mmm", "property": "Bader charges", "method": {"name": "r²SCAN, with Bader's analysis of the density", "program": "our DFT code", "known_error": "In our tests on over 100 crystals, our DFT code's and VASP's mean charges of an element differed by 0.01 e in the median, and by about 0.3 e at most, in perchlorates, where our DFT code's match a calculation with all the electrons."}, "notes": ["Sites are numbered by element in the order of the structure's list, and are given only where an element's atoms differ by 0.05 e or more.", "A Bader charge is not an oxidation state: in a salt it's usually smaller, and in an alloy it also counts how the atoms share the space.", "Our own script averages the atoms' charges, and gives any maximum of the density on a bond between two like atoms of a non-metal or metalloid to those atoms.", "Electrons between the atoms, as in an electride, count as an atom's unless the density has a maximum there.", "The remaining notes are on the crystal's structure and ground state.", "r²SCAN puts the magnetic metals Cr, Fe and Co too low in energy beside many of their compounds, so one that has been made can seem unstable, most of all where that element is among its competing phases.", "r²SCAN can give a metal moments that are too large, or that the real one lacks, and can choose the wrong order."], "structure": {"cell": {"a": 3.773, "c": 7.533}, "sites": [["Fe", "1a", 0, 0, 0], ["Rh", "1c", 0.5, 0.5, 0], ["Rh", "1d", 0.5, 0.5, 0.5], ["Rh", "4i", 0, 0.5, 0.2493], ["Cu", "1b", 0, 0, 0.5]], "relaxed_in": "r²SCAN", "starting_structure": "a calculated one from the Alexandria database"}, "values": {"mean_charges_e": {"Fe": 0.8, "Rh": -0.18, "Cu": 0.26}, "charges_of_unlike_sites_e": {"Rh1": -0.23, "Rh2": -0.12, "Rh3": -0.18}, "mean_basin_volumes_Å3": {"Fe": 9.7, "Rh": 14.5, "Cu": 10.4}}, "ground_state": {"method": "r²SCAN", "program": "our DFT code", "energy_above_hull_meV_per_atom": 51, "magnetic_order": "ferromagnetic"}, "run_times": {"this_property": ["Our DFT code, r²SCAN single point with Bader charges (8 atoms, 784 k-points, spin-polarised): 91 s on 4 vCPUs (AMD EPYC)."]}}